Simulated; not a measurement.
{"formula": "Ba2ScNpO6", "space_group": "C2/m", "property": "refractive index and optical absorption", "method": {"name": "r²SCAN by independent particles, moved to HSE06's gap, without excitons, local fields, phonons or spin–orbit coupling", "program": "dft", "known_error": "We have no test on magnets, and in our tests on 54 other crystals with direct gaps over 1.2 eV, it missed the refractive index measured below the gap by 3% on average."}, "notes": ["Spin–orbit coupling, which is left out, splits a partly filled f shell, and may change the gap and this spectrum markedly.", "The onsets share the error of HSE06's gap. We have no test on such magnets, and in our tests on four magnetic dioxides of actinides HSE06 missed the measured gap by 0.3 eV on average.", "Coordinates of k are in the reciprocal axes of the conventional cell.", "The remaining notes are on the crystal's structure and ground state.", "A partly filled 5f shell has several states in r²SCAN, and a calculation can end in one that is up to 0.1 eV per atom above the lowest, with another gap and another ranking of the magnetic orders. An order of the 5f electrons can distort a crystal far more here than it really does: in our tests it strained a cubic one by 3.5%.", "The ground state's moments on neptunium are the spins alone, without the orbital moments that spin–orbit coupling brings. The real moments on neptunium, and their order, may be quite different, or they may vanish.", "r²SCAN puts the filled 5f levels of neptunium too high and the empty ones too low, so the real gap may be much wider than r²SCAN's, as it was by 1.5 to 2 eV in our tests of three dioxides.", "r²SCAN can choose the wrong magnetic order, or give one to a crystal that really has none."], "caution": "Some of these results are doubtful; see the notes after them.", "structure": {"cell": {"a": 10.355, "b": 5.979, "c": 6.027, "beta": 125.21}, "sites": [["Ba", "4i", 0.2512, 0, 0.7531], ["Sc", "2a", 0, 0, 0], ["Np", "2d", 0, 0.5, 0.5], ["O", "4i", 0.2489, 0, 0.2856], ["O", "8j", 0.0204, 0.2494, 0.7726]], "relaxed_in": "r²SCAN", "starting_structure": "a calculated one from the Alexandria database"}, "values": {"refractive_index_at_long_wavelengths": 2.03, "electronic_permittivity": 4.1, "refractive_index_at_589_nm": 2.07, "refractive_index_at_589_nm_by_polarisation": {"nearly perpendicular to the ab plane": 2.06, "along b": 2.08, "at 6° from a": 2.08}, "birefringence_at_long_wavelengths": 0.018, "birefringence_at_589_nm": 0.023, "abbe_number": 29, "onset_of_direct_absorption_at_1_per_μm_eV": 3.15, "onset_above_band_gap_eV": 0.38, "onset_of_direct_absorption_at_10_per_μm_eV": 5.15, "direct_absorption_at_589_nm_per_μm": 0, "efficiency_of_an_ideal_solar_cell_0.5_μm_thick_by_direct_absorption_percent": 3.5}, "ground_state": {"method": "r²SCAN", "program": "dft", "energy_above_hull_meV_per_atom": 0, "magnetic_order": "ferromagnetic", "kind_of_order_is_decided_in_this_method": false}, "notes_on_the_results": {"notes": ["Every transition is moved up by 1.94 eV, which makes the least direct gap 2.77 eV, as in HSE06. That is also its band gap.", "The transition across r²SCAN's least direct gap, at the zone-boundary point k = (0, 0, 0.5), is forbidden or nearly so: its Kane energy 2|p|²/m is under 0.01 eV. No transition at that point up to 3.0 eV higher has a mean Kane energy of 1 eV.", "Direct absorption that is under 1 per μm, but can still matter in a thick piece, begins at the least direct gap of 2.77 eV.", "Some polarisation reaches 1 per μm at 3.07 eV, and at 3.29 eV all of them do, a spread of 0.22 eV. The first polarisation lies at 47° from a and the last at 26° from a, 73° apart. In between, the strongest absorption falls back to 1.2 per μm, at 3.24 eV.", "Up to 10 eV, the mean ε₂, smoothed by 0.1 eV, has peaks of 0.32 at 3.5 eV, 2.5 at 5.7 eV, 3.5 at 7.0 eV and 5.2 at 8.8 eV.", "Sunlight (AM1.5G) offers 3.3 mA/cm² above the band gap of 2.77 eV, of which a film 500 nm thick on a mirror, with no reflection at its front, absorbs 1.6. With only the radiative loss of a perfect absorber with that gap, a film's efficiency would be 3.5%. That is as uncertain as the absorption near the edge.", "The shift exceeds the gap that it corrects, so the strength of the absorption near the edge is uncertain. Where that absorption is strong, the index is uncertain too, even at long wavelengths. In a magnet one shift for all transitions is crude, and those within an ion's own shell, which colour many such crystals, are missing. With Np, spin–orbit coupling could lower the edge by anything from almost nothing to about 1.2 eV, and no value from this spectrum is corrected for that. If p, d or f levels of Np form a band edge, spin–orbit coupling mixes them, which can brighten a weak or forbidden transition, though not one that parity forbids, and can shrink the spread between polarisations. r²SCAN misplaces the f levels of Np, so the transitions from or to them are unreliable.", "The remaining notes are on the crystal's structure and ground state.", "The crystal's relaxation began in space group I4/m with 10 atoms in the primitive cell, and didn't keep that symmetry.", "The magnetic order is undecided, since the lowest states are too close to rank with confidence.", "The gap depends on the order: in r²SCAN and on the same k-points, another state, with opposed spins and no net moment, has a gap that is 0.17 eV wider."]}, "run_times": {"this_property": ["HSE06 single point with band energies, 2 runs (10 atoms, 48 k-points, bands at 4 k-points, spin-polarised): 5.2 to 14 min each on 16 vCPUs (Intel Xeon).", "PBEsol+U single point, 2 runs (10 atoms, 3×3×3 k-mesh, spin-polarised): 20 to 35 s each on 4 vCPUs (Intel Xeon).", "PBEsol+U search for the lowest filling of the orbitals (10 atoms, 3×3×3 k-mesh, spin-polarised, light settings): 90 s on 4 vCPUs (Intel Xeon).", "r²SCAN single point with independent-particle optics, 2 runs (10 atoms, 294 k-points, spin-polarised): 60 s (1 k-point for the optics, 41 empty bands) and 15 min (60 empty bands, k·p interpolation between the k-points) on 16 vCPUs (Intel Xeon).", "Together these used 9.7 vCPU-hours."]}}